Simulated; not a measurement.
{"formula": "Ti6MoCo", "space_group": "I4/mmm", "property": "relaxed structure and formation energy", "method": {"name": "r²SCAN", "program": "dft", "known_error": "On magnetic metals in our tests, it missed measured formation enthalpies by 0.08 eV per atom and volumes by 2% on average. Its competing phases and elements may have used any of our builds. Put on one zero, their energies agreed within 0.13 meV per atom in nine of ten, but about one magnetic run in fifty ended in another state."}, "notes": ["A learned potential took the relaxation's first steps, and DFT finished it. No distortion of lower symmetry was looked for, except any that an order of spins or orbitals brings, so the crystal may be unstable against one.", "The hull is built from a list of measured and predicted phases of these elements, in the same method. Most of those were relaxed by a learned potential and then loosely by DFT, which in a few left the potential's cell as it was.", "In our tests the cohesive energies of 22 transition metals missed by 0.4 eV per atom on average, and a compound carries its elements' errors in proportion.", "The states at the Fermi level are averaged over about 0.1 eV.", "A label such as Ti1 counts that element's sites, in the structure's order.", "The formation energy is relative to ω-Ti (lower in r²SCAN than its usual form), bcc Mo and ferromagnetic fcc Co (lower in r²SCAN than its usual form).", "Our list of phases has no other structure of this formula, so none was compared.", "r²SCAN puts the magnetic metals Cr, Fe and Co too low in energy beside many of their compounds, so one that has been made can seem unstable, most of all where that element is among its competing phases. In our tests, the formation energies of CoSb, Co₂P, Zr₂Co, HfCo₂, FeGe, FeSi and Cr₃Si lay about 0.1 to 0.2 eV per atom above measured ones, but those of Pt's alloys with Cr or Fe (CrPt₃, FePt, FePt₃ and Fe₃Pt) lay about as far below.", "r²SCAN can give a metal moments that are too large, or that the real one lacks, and can choose the wrong order."], "values": {"formation_energy_eV_per_atom": -0.07, "energy_above_hull_meV_per_atom": 64, "cohesive_energy_eV_per_atom": 4.88, "band_gap_eV": 0.0, "states_at_fermi_level_per_eV_per_atom": 1.02, "unenhanced_sommerfeld_coefficient_mJ_per_K2_per_mol_of_atoms": 2.4, "density_g_per_cm3": 5.73, "volume_Å3_per_atom": 16.01, "magnetic_order": "antiferromagnetic", "kind_of_order_is_decided_in_this_method": true, "net_moment_μB_per_formula_unit": 0.0, "dimensions_of_bonding": 3, "is_polar": false, "nearest_neighbours_Å": {"Ti–Co": 2.64, "Ti–Mo": 2.64, "Ti–Ti": 2.88}, "neighbours": {"Ti1": "12 Ti (8 at 2.88 and 4 at 3.09 Å), 1 Co at 3.36 Å and 1 Mo at 3.37 Å", "Ti2": "2 Mo at 2.64 Å, 2 Co at 2.64 Å and 9 Ti (4 at 2.88, 1 at 2.97 and 4 at 3.09 Å)", "Mo": "10 Ti (8 at 2.64 and 2 at 3.37 Å) and 4 Co at 3.09 Å", "Co": "8 Ti at 2.64 Å and 4 Mo at 3.09 Å"}, "lowest_mixture_of_other_formulas": [{"formula": "Ti2Mo", "space_group": "C2/m", "share_of_atoms": 0.375, "formation_energy_eV_per_atom": -0.087, "structure_is_by_analogy": true}, {"formula": "Ti", "share_of_atoms": 0.375}, {"formula": "TiCo", "space_group": "Pm-3m", "share_of_atoms": 0.25, "formation_energy_eV_per_atom": -0.408, "structure_is_from": "the Materials Project"}], "energy_above_that_mixture_meV_per_atom": 64}, "structure": {"cell": {"a": 4.364, "c": 13.447}, "sites": [["Ti", "4e", 0, 0, 0.2503], ["Ti", "8g", 0, 0.5, 0.1105], ["Mo", "2a", 0, 0, 0], ["Co", "2b", 0, 0, 0.5]], "relaxed_in": "r²SCAN", "before_relaxation": {"source": "a calculated one from the Alexandria database", "space_group": "I4/mmm", "cell": {"a": 4.35, "c": 13.38}, "sites": [["Ti", "4e", 0, 0, 0.247], ["Ti", "8g", 0, 0.5, 0.1119], ["Mo", "2a", 0, 0, 0], ["Co", "2b", 0, 0, 0.5]]}}, "run_times": {"relaxation_and_ground_state": ["The learned potential PET-OMat, first guess at the structure, which DFT may not use (8 atoms): 13 s on 4 vCPUs (AMD EPYC).", "r²SCAN single point, 8 runs (8 atoms): from 8 s (400 k-points, light settings) to 39 s (800 k-points, spin-polarised) on 4 vCPUs (AMD EPYC), summing to 2.5 min.", "r²SCAN single point, 4 runs (16 atoms, spin-polarised): from 14 s (196 k-points, light settings) to 39 s (288 k-points, light settings) on 16 vCPUs (AMD EPYC), summing to 92 s.", "r²SCAN relaxation, 3 runs (spin-polarised, 5 steps): from 13 s (8 atoms, 288 k-points) to 19 s (16 atoms, 144 k-points) on 16 vCPUs (AMD EPYC), summing to 45 s.", "r²SCAN single point with band energies (16 atoms, 384 k-points, bands at 111 k-points, spin-polarised): 33 s on 16 vCPUs (AMD EPYC).", "Together these used 56 vCPU-minutes."]}}